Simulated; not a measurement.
{"formula": "LuNiSi3", "space_group": "Cmmm", "property": "relaxed structure and ground state", "method": {"name": "vdW-DF3-opt2", "program": "VASP 6.6.1", "in_general": "The crystal is relaxed with density functional theory in VASP, a plane-wave PAW code, using vdW-DF3-opt2, a nonlocal van der Waals functional, with spin. DFT starts from a learned potential's guess (PET-MAD or PET-OMat) where that lies near the starting structure, and from the starting structure too where the guess goes far. A few collinear magnetic orders are tried wherever a moment survives, and the relaxation keeps the starting symmetry unless such an order lowers it. All this is at 0 K, for perfectly ordered crystals, without zero-point energy, spin–orbit coupling or a Hubbard U. VASP gives the energies, forces and stresses, and our own optimiser moves the atoms and the cell, with the stress corrected for the finite cutoff."}, "structure": {"cell": {"a": 3.904, "b": 20.845, "c": 3.896}, "sites": [["Lu", "4i", 0, 0.1695, 0], ["Ni", "4j", 0, 0.3887, 0.5], ["Si", "4i", 0, 0.4434, 0], ["Si", "4j", 0, 0.0567, 0.5], ["Si", "4j", 0, 0.2819, 0.5]], "relaxed_in": "vdW-DF3-opt2", "starting_structure": "a calculated one, made by putting other elements into a structure from the Materials Project or the Crystallography Open Database and relaxing it with the learned potential PET-OMat", "before_relaxation": {"space_group": "Cmmm", "cell": {"a": 3.9, "b": 20.85, "c": 3.896}, "sites": [["Lu", "4i", 0, 0.1686, 0], ["Ni", "4j", 0, 0.3879, 0.5], ["Si", "4i", 0, 0.4437, 0], ["Si", "4j", 0, 0.0565, 0.5], ["Si", "4j", 0, 0.2814, 0.5]]}}, "values": {"volume_Å3_per_atom": 15.85, "density_g_per_cm3": 6.66, "formation_energy_eV_per_atom": -0.663, "band_gap_eV": 0.0, "magnetic_order": "none"}, "notes_on_the_results": {"notes": ["Relaxed LuNiSi₃: space group Cmmm, 10 atoms in the primitive cell, 15.85 Å³ per atom, 6.66 g/cm³", "Neighbours: Lu has 10 Si (4 at 2.94, 4 at 3.05 and 2 at 3.06 Å) and 4 Ni at 3.01 Å. Ni has 5 Si (1 at 2.23 and 4 at 2.26 Å) and 4 Lu at 3.01 Å. Si1 has 2 Ni at 2.26 Å, 1 Si at 2.36 Å and 2 Lu at 3.06 Å [4 more Si at 2.76 Å]. Si2 has 2 Ni at 2.26 Å, 1 Si at 2.36 Å and 2 Lu at 3.05 Å [4 more Si at 2.76 Å]. Si3 has 1 Ni at 2.23 Å, 2 Si at 2.36 Å and 6 Lu (4 at 2.94 and 2 at 3.05 Å). The shortest Lu–Lu distance is 3.88 Å and Ni–Ni 3.90 Å.", "Formation energy: −0.663 eV per atom, from hcp Lu (space group P6_3/mmc), ferromagnetic fcc Ni (space group Fm-3m) and Si (space group Fd-3m).", "Magnetism: no moments. No lower state came from starting with parallel spins.", "Band gap (vdW-DF3-opt2): none, so it is a metal. The density of states at the Fermi level, averaged over about 0.1 eV, is 0.22 per eV per atom."]}, "run_times": {"this_calculation": ["The learned potential PET-OMat, first guess at the structure, which DFT may not use (10 atoms): 8 s on 4 vCPUs (AMD EPYC).", "VASP, vdW-DF3-opt2 single point, 5 runs (10 atoms): from 51 s (144 k-points, light settings) to 11 min (280 k-points) on 16 vCPUs, summing to 18 min.", "The learned potential PET-OMat, finite-difference Hessian to precondition DFT's relaxation, 2 runs (10 atoms): 8 to 9 s each on 4 vCPUs (Intel Xeon).", "VASP, vdW-DF3-opt2 relaxation, 2 runs (10 atoms): 21 min (128 k-points, 7 steps) and 44 min (280 k-points, 9 steps) on 16 vCPUs (Intel Xeon).", "VASP, vdW-DF3-opt2 single point with band energies (10 atoms, 280 k-points, bands at 150 k-points): 6.4 min on 16 vCPUs (Intel Xeon).", "Together these used 24 vCPU-hours."]}}